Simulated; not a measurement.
{"series": "Ti adatoms on Ta(110), with a pseudomorphic cap beneath them", "what_changes": "the cap", "about": "These values are gathered from the members' own records, and the series may have further members that aren't given here. A pair of members is compared in the methods that have both. The methods disagree on it if two put it in opposite orders, each by more than any stated margin, and it's otherwise too close to tell if one is within that margin. Signs are counted likewise. A percentage is null where the mean size is within the margin. Agreement between methods doesn't show that they're right.", "quantities": [{"quantity": "barrier for hopping, in the easiest direction, in eV", "methods_and_checks": [{"for": ["none"], "about": "Plane-wave PAW in the DFT code. Sites and paths were searched on a learned potential that was corrected to each member's first method, and were converged in every semilocal one, while any hybrid's values are single points. A barrier for hopping is the highest saddle on the lowest route that was found from the adatom's lowest site to a copy of it, less that site's energy. On flat faces, mostly of metals, r²SCAN+rVV10's barriers have a median error of 26% against 87 measurements, which misses our mark of 20%."}, {"for": ["1 Ti layer", "2 Ti layers"], "about": "Plane-wave PAW in the DFT code. Sites and paths were searched on a learned potential that was corrected to each member's first method, and were converged in every semilocal one, while any hybrid's values are single points. A barrier for hopping is the highest saddle on the lowest route that was found from the adatom's lowest site to a copy of it, less that site's energy. On flat faces, mostly of metals, r²SCAN+rVV10's barriers have a median error of 26% against 87 measurements, which misses our mark of 20%. No strained, capped, alloyed or partly covered metal was among them."}], "members": [{"member": "none", "note": "Its own record lists a doubt.", "r²SCAN+rVV10": 0.188, "PBEsol": 0.294, "RPBE": 0.246}, {"member": "1 Ti layer", "note": "Its own record lists a doubt.", "PBEsol": 0.126, "r²SCAN+rVV10": 0.159, "RPBE": 0.048}, {"member": "2 Ti layers", "PBEsol": 0.127, "r²SCAN+rVV10": 0.235, "RPBE": 0.143}], "agreement": {"margin": 0.02, "all methods": {"on_each_member's_sign": {"agree": 3, "disagree": 0}, "on_each_pair's_order": {"agree": 1, "disagree": 1, "too_close_to_tell": 1}}, "PBEsol against r²SCAN+rVV10": {"on_each_member's_sign": {"agree": 3, "disagree": 0}, "on_each_pair's_order": {"agree": 1, "disagree": 1, "too_close_to_tell": 1}, "mean_difference": -0.0117, "mean_absolute_difference_as_percent_of_the_mean_size": 42.4, "mean_absolute_difference_in_changes_between_members_as_percent_of_their_mean_size": 281.6}, "RPBE against r²SCAN+rVV10": {"on_each_member's_sign": {"agree": 3, "disagree": 0}, "on_each_pair's_order": {"agree": 2, "disagree": 1}, "mean_difference": -0.0483, "mean_absolute_difference_as_percent_of_the_mean_size": 44.8, "mean_absolute_difference_in_changes_between_members_as_percent_of_their_mean_size": 222.4}}}, {"quantity": "adsorption energy, in eV", "methods_and_checks": ["Plane-wave PAW in the DFT code. Sites and paths were searched on a learned potential that was corrected to each member's first method, and were converged in every semilocal one, while any hybrid's values are single points. An adsorption energy is from the clean slab and the free atom, and is negative where the atom binds. Against 26 measured adsorption energies of metal atoms, nearly all on metals, r²SCAN+rVV10's median error is 26% (0.53 eV; always guessing the measured median gives 15%), and it binds too strongly in 21. That misses our mark of 10%."], "members": [{"member": "none", "note": "Its own record lists a doubt.", "r²SCAN+rVV10": -4.652, "PBEsol": -5.383, "RPBE": -4.456}, {"member": "1 Ti layer", "note": "Its own record lists a doubt.", "PBEsol": -4.673, "r²SCAN+rVV10": -3.702, "RPBE": -3.624}, {"member": "2 Ti layers", "PBEsol": -4.691, "r²SCAN+rVV10": -4.156, "RPBE": -3.875}], "agreement": {"margin": 0.02, "all methods": {"on_each_member's_sign": {"agree": 3, "disagree": 0}, "on_each_pair's_order": {"agree": 2, "disagree": 0, "too_close_to_tell": 1}}, "PBEsol against r²SCAN+rVV10": {"on_each_member's_sign": {"agree": 3, "disagree": 0}, "on_each_pair's_order": {"agree": 2, "disagree": 0, "too_close_to_tell": 1}, "mean_difference": -0.746, "mean_absolute_difference_as_percent_of_the_mean_size": 17.9, "mean_absolute_difference_in_changes_between_members_as_percent_of_their_mean_size": 45.9}, "RPBE against r²SCAN+rVV10": {"on_each_member's_sign": {"agree": 3, "disagree": 0}, "on_each_pair's_order": {"agree": 3, "disagree": 0}, "mean_difference": 0.185, "mean_absolute_difference_as_percent_of_the_mean_size": 4.4, "mean_absolute_difference_in_changes_between_members_as_percent_of_their_mean_size": 21.4}}}]}